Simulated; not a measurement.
{"formula": "CeCr2Si2C", "space_group": "P4/mmm", "property": "surface energy and work function", "of": {"face": "(0 0 1)", "terminations": ["Ce, with Si at 1.19 Å beneath it as cut", "Si, with Cr2C at 1.51 Å beneath it as cut"]}, "method": {"name": "r²SCAN on a slab", "program": "dft", "known_error": "In our r²SCAN tests on four faces of Fe and Ni, work functions were 0.25 to 1.0 eV too low, and Fe's mean surface energy matched measurement; other magnets' are untested."}, "notes": ["The slab was started in the crystal's magnetic order, and no other was tried at the face.", "Its f electrons can settle in other orbitals than the crystal's, which isn't checked directly. In our tests that moved a metal's surface energy by about 0.1 J/m², and made an oxide's far too high.", "The surface stress is rough: in our test on one face of a metal, it went from 0.8 to 1.9 N/m with the mesh and the thickness.", "The moments are sizes, for each element's outermost atoms, however deep those lie. Each is within a sphere whose radius is about 0.4 of its atom's shortest bond, so a change in that bond at the face changes the value by that alone.", "The cut breaks 25.3 Ce–Cr (3.36 Å), 25.3 Ce–Si (3.05 Å), 6.3 Ce–C (2.70 Å) and 6.3 Si–Si (2.38 Å) bonds per nm², for the two new faces together.", "The slab's two sides differ, so its energy and stress are their means, and any pair of numbers is in the order of the terminations.", "The slab is bare and stoichiometric. A learned potential (PET-OMat) chose its cut and starting positions, from which r²SCAN relaxed it, with its middle held. A reconstruction may have been missed, and no other thickness was tried.", "The remaining notes are on the crystal's structure and ground state.", "r²SCAN leaves the 4f electron of trivalent Ce at the Fermi level, which can make an insulator a metal. A partly filled 4f shell has several states in r²SCAN, and a calculation can end in one that is up to 0.1 eV per atom above the lowest.", "r²SCAN can give a metal moments that are too large, or that the real one lacks, and can choose the wrong order."], "caution": "Some of these results are doubtful; see the notes after them.", "values": {"mean_surface_energy_J_per_m2": 1.71, "work_function_eV": [2.45, 4.66], "mean_tensile_surface_stress_averaged_over_directions_N_per_m": 0.6, "outer_atoms_move_out_from_slab_middle_A": [{"Ce": -0.15}, {"Si": -0.14}], "moment_within_spheres_of_topmost_atoms_μB": [{"Ce": 0.93, "Cr": 1.53}, {"Ce": 0.03, "Cr": 1.51}], "their_moment_within_spheres_in_the_crystal_μB": [{"Ce": 0.34, "Cr": 1.48}, {"Ce": 0.34, "Cr": 1.48}]}, "structure": {"cell": {"a": 3.979, "c": 5.407}, "sites": [["Ce", "1a", 0, 0, 0], ["Cr", "2e", 0, 0.5, 0.5], ["Si", "2h", 0.5, 0.5, 0.2199], ["C", "1b", 0, 0, 0.5]], "relaxed_in": "r²SCAN", "starting_structure": "a measured one from the Crystallography Open Database", "slab": {"atoms": 12, "thickness_A": 10.8, "surface_cell": {"a": 3.98, "b": 3.98, "gamma": 90.0}}}, "ground_state": {"method": "r²SCAN", "program": "dft", "energy_above_hull_meV_per_atom": 0, "magnetic_order": "ferromagnetic"}, "notes_on_the_results": {"notes": ["Those differ slightly, which adds to the error of any difference between the runs, and can by itself fail a check.", "The final run leaves forces of up to 0.32 eV/Å, so the slab isn't fully relaxed.", "The final run lies 0.05 J/m² below the end of the relaxation, so it may be in another state of its spins or orbitals, in which the atoms weren't relaxed.", "Another cut of this face, which the learned potential puts about as low or lower, wasn't calculated to the end or failed a check."]}, "run_times": {"this_property": ["The learned potential PET-OMat, first guess at the structure, which DFT may not use (6 atoms): 12 s on 4 vCPUs (AMD EPYC).", "The learned potential PET-OMat, screening and relaxations of candidate slabs, 3 runs (at most 96 atoms): from 29 s (1 face) to 3.0 min (12 faces) on 16 vCPUs, summing to 4.1 min.", "r²SCAN relaxation in a fixed cell, 2 runs (spin-polarised, cell with vacuum): 21 min (12 atoms, 100 k-points, 5 steps) and 29 min (24 atoms, 50 k-points, 6 steps) on 4 vCPUs (Intel Xeon).", "r²SCAN relaxation in a fixed cell (18 atoms, 70 k-points, spin-polarised, cell with vacuum, 6 steps): 9.2 min on 16 vCPUs (Intel Xeon).", "r²SCAN single point, with its SCF unconverged (12 atoms, 196 k-points, spin-polarised, cell with vacuum): 45 min on 4 vCPUs (Intel Xeon Platinum 8488C).", "r²SCAN single point, with its SCF unconverged (24 atoms, 126 k-points, spin-polarised, cell with vacuum): 17 min on 16 vCPUs (Intel Xeon).", "r²SCAN single point, 2 runs (spin-polarised, cell with vacuum): 43 s (12 atoms, 196 k-points) and 2.2 min (24 atoms, 98 k-points) on one H100 GPU.", "r²SCAN single point (18 atoms, 140 k-points, spin-polarised, cell with vacuum): 6.1 min on 16 vCPUs (Intel Xeon).", "r²SCAN single point (24 atoms, 126 k-points, spin-polarised, cell with vacuum): 30 min on 32 vCPUs (Intel Xeon).", "r²SCAN single point, 3 runs (spin-polarised): from 28 s (6 atoms, 2,352 k-points) to 2.4 min (12 atoms, 1,470 k-points) on 4 vCPUs, summing to 3.7 min.", "r²SCAN single point, 3 runs (spin-polarised): from 16 s (6 atoms, 2,380 k-points) to 3.7 min (48 atoms, 70 k-points, cell with vacuum) on 16 vCPUs (Intel Xeon), summing to 4.5 min.", "r²SCAN relaxation in a fixed cell, 2 runs (spin-polarised, cell with vacuum): 2.7 min (24 atoms, 60 k-points, 5 steps) and 4.6 min (48 atoms, 30 k-points, 6 steps) on 16 vCPUs (Intel Xeon).", "Together these used 36 vCPU-hours and 2.9 min of an H100.", "These runs were for 5 cuts of its faces together."]}}